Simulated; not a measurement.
{"material": "Immm CsS(011) on Pnma Ca₂SiO₄(010)", "family": "junctions of semiconductors and insulators", "design": {"substrate": "Ca2SiO4", "film": "CsS", "fit": 1}, "method": "One abrupt interface between two stoichiometric slabs in vacuum, at 0 K, with the film strained to the substrate. Indices are on the axes of each space group's standard setting. Each crystal was relaxed beforehand in r²SCAN+rVV10 in VASP. The learned potential PET-MAD ranked its faces and endings, and with D3 chose the arrangement, and but for magnetic metals and some other magnets set the film's thinning and inner displacements and each slab's far face, which DFT holds as they are. r²SCAN+rVV10 in our DFT code (PAW, 480 eV, dipole correction) relaxed up to 6 Å on each side of the interface, and the same atoms of each slab alone, for up to three pairs of endings. The values are those of the pair with the highest work of separation less the cost of its two cuts, which is the potential's less what the bare slabs gain in DFT. Band edges are those of the unstrained bulk crystals in HSE06, plus any spin–orbit shift from r²SCAN in VASP, lined up by the atoms' potentials in each slab's middle, and followed to the interface along any field there.", "check_against_measurements": {"summary": "The valence offsets were compared with published measurements on 103 pairs, whatever face was measured, and the conduction offsets on 40, many of them derived from measured gaps. They were 0.91 and 0.93 eV off (root mean square). Half of the valence offsets were within 0.38 eV, but 19 missed by over 1 eV, and the worst by 3.9 eV. Sorted afterwards, those with a face that is said to be made neutral by a partly filled plane, or with a warning of a field, did no better than predicting no change, and those with a gap of over 6 eV were about 1.2 eV off. The work and the dipole are unchecked. About a fifth of the library was added after this comparison: most of its magnets, ordered alloys and semimetals, every crystal of over 24 atoms, and those with Pr, Nd or a noble gas.", "properties": {"valence offset": {"bar": "missed, with a mean error in a change of 0.92 eV, against a bar of 0.35 and 1.76 for predicting no change", "least_change_taken_as_resolved": "0.95 eV"}, "conduction offset": {"bar": "missed, with a mean error in a change of 0.70 eV, against a bar of 0.35 and 1.42 for predicting no change", "least_change_taken_as_resolved": "0.95 eV"}}}, "known_limit": "Our DFT code often warns that a k-mesh, which is shifted off Γ, lacks the crystal's symmetry. For 107 bulk crystals with that warning, the HSE06 gaps were within 0.1 eV of VASP's. Its effect on the slabs is untested.", "warnings": ["Only those faces of Ca₂SiO₄ that have small cells were tried, so it may have one of lower energy.", "Nothing tests how far the two crystals would react in time, or whether this interface could be grown. Other faces, endings or oxygen contents can give very different values."], "caution": "Some of these results are doubtful; see the notes after them.", "substrate": {"formula": "Ca2SiO4", "space_group": "Pnma", "lattice_lengths_A": [11.174, 6.745, 5.072], "face": "(010)", "cells_in_the_ending": 1, "outer_planes_before_relaxing": "Ca, O₂ at 0.4 Å, Ca₂Si₂O₄ at 1.7 Å (the cut goes through a plane of Ca₂, and leaves it partly filled, with Ca)", "on_the_relaxed_bare_face": "each element's outermost atom lies at a depth of 0.0 Å for Ca, 0.0 Å for O and 1.4 Å for Si", "hse06_gap_eV": 5.93, "r2scan_rvv10_gap_without_spin_orbit_coupling_eV": 4.7, "spin_orbit_coupling_included": false, "bare_ionisation_energy_eV": 6.4, "bare_electron_affinity_eV": 0.47}, "film": {"formula": "CsS", "space_group": "Immm", "lattice_lengths_A": [5.132, 7.331, 8.886], "face": "(011)", "cells_in_the_ending": 1, "outer_planes_before_relaxing": "Cs, S at 0.5 Å, S at 2.1 Å, Cs at 2.7 Å", "on_the_relaxed_bare_face": "each element's outermost atom lies at a depth of 0.0 Å for Cs and 0.6 Å for S", "note": "The lattice lengths are the unstrained crystal's, and the bare levels the strained film's.", "hse06_gap_eV": 2.7, "r2scan_rvv10_gap_without_spin_orbit_coupling_eV": 1.91, "spin_orbit_coupling_included": true, "bare_ionisation_energy_eV": 3.22, "bare_electron_affinity_eV": 0.52}, "fit": "2 cells of CsS(011) on 1 of Ca₂SiO₄(010), with [100] along [001], in 56.7 Å² and 116 atoms; the film is strained by −1.2% and −3.0% in the plane and +1.9% along its normal", "values": {"valence_offset_eV": 2.03, "conduction_offset_eV": -1.19, "work_of_separation_J_per_m2": 0.75, "shortest_distance_across_A": 2.81, "interface_dipole_eV": -1.14, "alignment": "straddling (type I), with the lower conduction edge in CsS and the higher valence edge in CsS"}, "standard_errors": {}, "definitions": {"valence_offset_eV": "The film's valence edge less the substrate's.", "conduction_offset_eV": "The film's conduction edge less the substrate's.", "work_of_separation_J_per_m2": "The energy to part the interface into two relaxed slabs, with the film still strained.", "shortest_distance_across_A": "The shortest distance between an atom of the substrate and one of the film.", "interface_dipole_eV": "How far joining raises the film's levels against the substrate's, from where a common vacuum level puts them."}, "search": ["the learned potential PET-MAD, with D3's dispersion, relaxed 32 placings, and has a work of separation of 0.79 J/m² for this one", "Ca₂SiO₄ ends, before relaxing and in one cell of its face, in Ca, O₂ at 0.4 Å, Ca₂Si₂O₄ at 1.7 Å (the cut goes through a plane of Ca₂, and leaves it partly filled, with Ca)", "CsS ends, before relaxing and in one cell of its face, in Cs, S at 0.5 Å, S at 2.1 Å, Cs at 2.7 Å"], "other_endings": [], "bonding": "shortest distance across 2.81 Å (Cs–O, the film's atom first); contacts within 1.17 times their covalent radii and 0.7 Å of both atoms' shortest: Cs–O 8.8 per nm² at 2.81–3.61 Å, S–Ca 3.5 per nm² at 2.92–2.94 Å", "structure": {"cell_A": [[5.072, 0.0, 0.0], [0.0, 11.174, 0.0], [0.0, 0.0, 56.0]], "symbols": "Ca O O Ca Ca Si Si O O O O O O Ca Ca O O Ca Ca Si Si O O O O O O Ca Ca O O Ca Ca Si Si O O O O O O Ca Ca O O Ca Ca Si Si O O O O O O Ca Ca O O Ca Ca Si Si O O O O O O Ca Ca O O Ca Ca Si Si O O O O O O Ca Cs S S Cs Cs S S Cs Cs S S Cs Cs S S Cs Cs S S Cs Cs S S Cs Cs S S Cs Cs S S Cs", "substrate_atoms": 84, "positions_from_the_learned_potential_A": [[4.86, 10.66, 7.16], [4.6, 8.24, 7.65], [3.61, 1.5, 7.18], [4.94, 3.19, 8.54], [2.58, 8.6, 8.93], [2.82, 1.03, 8.51], [4.88, 6.88, 8.6], [4.28, 5.37, 8.3], [3.41, 10.69, 8.75], [1.18, 0.95, 8.42], [1.39, 6.76, 8.8], [3.42, 1.92, 9.76], [4.05, 7.29, 10.0], [2.63, 5.45, 10.05], [5.04, 0.12, 10.32], [1.41, 9.44, 10.65], [0.97, 3.67, 10.58], [5.06, 7.98, 11.93], [2.58, 2.48, 11.95], [2.15, 10.13, 11.94], [0.38, 4.49, 11.89], [1.09, 5.97, 11.86], [1.51, 0.48, 11.96], [3.77, 10.17, 11.91], [3.83, 4.51, 11.91], [1.03, 3.77, 13.23], [1.51, 9.35, 13.23], [0.0, 0.0, 13.6], [2.54, 5.59, 13.6], [4.04, 7.41, 13.98], [3.56, 1.82, 13.98], [0.05, 3.14, 15.29], [2.48, 8.72, 15.29], [2.9, 1.08, 15.29], [4.71, 6.67, 15.29], [4.05, 5.15, 15.29], [3.56, 10.74, 15.29], [1.28, 1.04, 15.29], [1.26, 6.63, 15.29], [3.56, 1.82, 16.6], [4.04, 7.41, 16.6], [2.54, 5.59, 16.98], [0.0, 0.0, 16.98], [1.51, 9.35, 17.35], [1.03, 3.77, 17.35], [5.02, 8.04, 18.66], [2.59, 2.45, 18.66], [2.17, 10.09, 18.66], [0.37, 4.51, 18.66], [1.03, 6.02, 18.66], [1.51, 0.44, 18.66], [3.8, 10.13, 18.66], [3.81, 4.55, 18.66], [1.03, 3.77, 19.98], [1.51, 9.35, 19.98], [0.0, 0.0, 20.35], [2.54, 5.59, 20.35], [4.04, 7.41, 20.72], [3.56, 1.82, 20.72], [0.06, 3.13, 22.01], [2.51, 8.76, 22.0], [2.92, 1.09, 22.05], [4.69, 6.63, 22.01], [4.04, 5.12, 22.01], [3.62, 10.77, 22.08], [1.3, 1.06, 22.05], [1.24, 6.61, 22.07], [3.55, 1.87, 23.37], [3.96, 7.35, 23.29], [2.56, 5.52, 23.76], [0.06, 0.14, 23.86], [1.5, 9.47, 23.95], [1.01, 3.76, 24.11], [0.03, 8.12, 24.99], [2.46, 2.48, 25.36], [2.27, 9.94, 25.34], [0.35, 4.52, 25.43], [0.92, 6.08, 25.35], [1.68, 0.27, 25.64], [3.88, 9.99, 25.21], [3.8, 4.48, 25.45], [1.11, 3.88, 26.72], [1.87, 8.74, 26.42], [2.0, 6.56, 27.22], [4.47, 2.57, 48.84], [1.93, 4.79, 48.22], [1.93, 3.38, 46.64], [1.93, 0.03, 46.02], [1.94, 3.61, 43.09], [1.94, 0.29, 42.43], [4.48, 4.4, 40.92], [4.48, 1.08, 40.26], [4.48, 4.67, 37.32], [4.48, 1.35, 36.66], [4.48, 11.05, 35.15], [1.94, 2.14, 34.49], [4.6, 11.15, 31.66], [2.05, 2.31, 31.17], [2.08, 0.91, 29.58], [4.59, 3.1, 28.91], [1.94, 8.16, 48.84], [4.47, 10.37, 48.22], [4.47, 8.97, 46.64], [4.47, 5.62, 46.02], [4.48, 9.19, 43.09], [4.48, 5.87, 42.43], [1.94, 9.99, 40.92], [1.94, 6.66, 40.26], [1.94, 10.26, 37.32], [1.94, 6.93, 36.66], [1.94, 5.46, 35.15], [4.48, 7.72, 34.49], [1.89, 5.74, 31.36], [4.41, 7.8, 30.48], [4.55, 6.62, 28.71], [4.74, 10.23, 28.0]], "relaxed_positions_A": [[4.86, 10.66, 7.16], [4.6, 8.24, 7.65], [3.61, 1.5, 7.18], [4.94, 3.19, 8.54], [2.58, 8.6, 8.93], [2.82, 1.03, 8.51], [4.88, 6.88, 8.6], [4.28, 5.37, 8.3], [3.41, 10.69, 8.75], [1.18, 0.95, 8.42], [1.39, 6.76, 8.8], [3.42, 1.92, 9.76], [4.05, 7.29, 10.0], [2.63, 5.45, 10.05], [5.04, 0.12, 10.32], [1.41, 9.44, 10.65], [0.97, 3.67, 10.58], [5.06, 7.98, 11.93], [2.58, 2.48, 11.95], [2.15, 10.13, 11.94], [0.38, 4.49, 11.89], [1.09, 5.97, 11.86], [1.51, 0.48, 11.96], [3.77, 10.17, 11.91], [3.83, 4.51, 11.91], [1.03, 3.77, 13.23], [1.51, 9.35, 13.23], [0.0, 0.0, 13.6], [2.54, 5.59, 13.6], [4.04, 7.41, 13.98], [3.56, 1.82, 13.98], [0.05, 3.14, 15.29], [2.48, 8.72, 15.29], [2.9, 1.08, 15.29], [4.71, 6.67, 15.29], [4.05, 5.15, 15.29], [3.56, 10.74, 15.29], [1.28, 1.04, 15.29], [1.26, 6.63, 15.29], [3.56, 1.82, 16.6], [4.04, 7.41, 16.6], [2.54, 5.59, 16.98], [0.0, 0.0, 16.98], [1.51, 9.35, 17.35], [1.03, 3.77, 17.35], [5.02, 8.04, 18.66], [2.59, 2.45, 18.66], [2.17, 10.09, 18.66], [0.37, 4.51, 18.66], [1.03, 6.02, 18.66], [1.51, 0.44, 18.66], [3.8, 10.13, 18.66], [3.81, 4.55, 18.66], [1.03, 3.77, 19.98], [1.51, 9.35, 19.98], [0.0, 0.0, 20.35], [2.54, 5.59, 20.35], [4.04, 7.41, 20.72], [3.56, 1.82, 20.72], [0.06, 3.13, 22.02], [2.51, 8.76, 22.0], [2.92, 1.09, 22.05], [4.69, 6.63, 22.01], [4.03, 5.12, 22.01], [3.62, 10.77, 22.07], [1.29, 1.05, 22.05], [1.24, 6.61, 22.06], [3.54, 1.87, 23.36], [3.96, 7.35, 23.29], [2.56, 5.52, 23.76], [0.06, 0.13, 23.87], [1.49, 9.46, 23.95], [1.01, 3.77, 24.1], [0.02, 8.11, 25.01], [2.46, 2.48, 25.36], [2.27, 9.94, 25.34], [0.35, 4.51, 25.43], [0.93, 6.08, 25.36], [1.67, 0.27, 25.64], [3.88, 9.99, 25.21], [3.8, 4.49, 25.45], [1.1, 3.85, 26.71], [1.87, 8.74, 26.42], [2.01, 6.57, 27.23], [4.46, 2.61, 48.83], [1.92, 4.82, 48.21], [1.92, 3.42, 46.63], [1.92, 0.07, 46.01], [1.93, 3.64, 43.08], [1.93, 0.32, 42.42], [4.46, 4.44, 40.91], [4.46, 1.11, 40.25], [4.46, 4.71, 37.31], [4.46, 1.38, 36.65], [4.46, 11.08, 35.14], [1.93, 2.17, 34.48], [4.59, 11.16, 31.67], [2.05, 2.32, 31.15], [2.08, 0.91, 29.59], [4.59, 3.1, 28.89], [1.92, 8.2, 48.83], [4.46, 10.41, 48.21], [4.45, 9.0, 46.63], [4.45, 5.65, 46.01], [4.46, 9.23, 43.08], [4.46, 5.91, 42.42], [1.93, 10.02, 40.91], [1.93, 6.7, 40.25], [1.93, 10.29, 37.31], [1.93, 6.97, 36.65], [1.93, 5.5, 35.14], [4.46, 7.76, 34.48], [1.88, 5.73, 31.37], [4.41, 7.81, 30.46], [4.55, 6.62, 28.7], [4.74, 10.25, 28.01]], "largest_force_eV_per_A": 0.031}, "notes_on_the_results": {"warnings": ["Ca₂SiO₄'s bare levels, and so the dipole, are those of its partly filled plane, and may be far from a real surface's. So may the line-up, where the crystals hardly bond.", "The joined cell has rearranged, moving an atom of Cs in CsS by 3.2 Å, and another search could end elsewhere.", "The calculated cell of CsS differs in shape from its measured one by over 5%, so the fit and the strains may not be the real crystal's."]}, "run_times": ["structure search with the learned potential PET-MAD and D3 (116 atoms): 374 s on 16 vCPUs (AMD EPYC).", "r²SCAN+rVV10 potentials and edges of a bulk crystal in our DFT code, 2 runs (4 to 28 atoms): 5 to 15 s each on 16 vCPUs (AMD EPYC).", "HSE06 band edges of a bulk crystal in our DFT code (28 atoms): 21 s on 60 vCPUs (AMD EPYC).", "HSE06 band edges of a bulk crystal in our DFT code (4 atoms): 7 s on 16 vCPUs (AMD EPYC).", "r²SCAN+rVV10 relaxation of a slab in our DFT code, 3 runs (32 to 116 atoms): 33 to 139 s each on 16 vCPUs (AMD EPYC).", "r²SCAN+rVV10 single point of a slab in our DFT code, 3 runs (32 to 116 atoms): 16 to 164 s each on 16 vCPUs (AMD EPYC, Intel Xeon)."]}